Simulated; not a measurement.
{"material": "amorphous Si₄₀Ge₁₆Te₄₄", "family": "selector and phase-change alloys", "design": {"base": "Te", "second": "Ge", "second_percent": 16, "third": "Si", "third_percent": 40, "fourth": null, "fourth_percent": 0}, "nominal_atomic_percent": {"Ge": 16.0, "Si": 40.0, "Te": 44.0}, "method": "A learned potential (a NEP) cooled 6 melts of about 100 atoms (starting temperature 1200 K) at 0.7 K/ps, under 0.3 GPa, and another, PET-MAD, annealed them. r²SCAN+rVV10 then relaxed each glass's atoms and volume at 0 K. The melts were cooled under a load, which was chosen to bring six trial glasses near their measured densities. So fast a quench leaves more disorder than a real glass has, and the composition may really crystallise or unmix. The cells were relaxed in r²SCAN+rVV10 at one k-point, without spin, first by VASP and then more tightly by our DFT code, which moved a cell's atoms by up to 0.19 Å. The density, the neighbours, the spectrum and HSE06's levels are our DFT code's, of the cells as it left them. The moduli, the formation energy and any dielectric constant are VASP's, of the cells as VASP had left them. A cell counts as relaxed if no force is over 0.15 eV/Å. A learned potential proposes how the ions follow a strain or a field, and directions in which it slides are pinned. That can leave one cell's modulus a fifth too high. The moduli are Voigt's averages, an upper bound. Neighbours are counted within 0.4 Å of the sum of their covalent radii but not across four-membered rings, and their means are over the atoms. The mean bond length averages each kind of bond's median. The formation energy is from the elements' crystals and molecules, whose runs had their own cutoff and k-meshes, with no correction. The electrons' responses are plain r²SCAN's. The spectrum is our DFT code's, of independent electrons on a 2×2×2 mesh, with the empty bands raised by HSE06's shift. Tauc's line is fitted where α is 100,000 to 400,000 per cm. The index is at 1550 nm, from that spectrum alone. The index leaves out the defects' absorption, below the Tauc gap or under 0.25 eV in r²SCAN. From that cut up to the foot of the range of Tauc's fit, or to 0.2 eV above the cut if that is higher, ε₂ is capped by a curve of Tauc's form, (1 − cut/E)², which is scaled to meet the spectrum there, so that ε₂ falls to zero with no step. That shape is a choice. The index's standard error holds the cut and the cap still. A nearly gapless cell's index can be a fifth from the others'. In plain r²SCAN the mean gap of the cells is 0.56 eV at Γ, but 0.41 eV on the spectrum's mesh, so a gap at Γ can overstate a cell's band gap.", "check_against_measurements": {"summary": "Against measurements on chalcogenide films and glasses, this method's mean error, and its root-mean-square error in a change, were: density 3% low and 4% (32 cases, and 1 with no value); Young's modulus 14% low and 20% (32 cases); index 7% high and 11% (18 cases); dielectric constant κ 4% high and 24% (8 cases, and 2 with no value); Tauc gap 22% low and 29% (27 cases). Over amorphous materials of all sorts, they were 1% high and 2% for 50 bond lengths, and 1% high and 13% for 53 coordination numbers. Between like materials the Tauc gap did no better than predicting no change. There were too few cases to judge dielectric constant κ. No formation energy or thermal conductivity was compared. The check didn't have the cap on the spectrum, or our DFT code's relaxation, spectra and levels, so the errors with those are untested.", "properties": {"density": {"bar": "met", "least_change_taken_as_resolved": "10%"}, "Young's modulus": {"bar": "missed, with an error in a change of 20%, against a bar of 13% and 44% for predicting no change", "least_change_taken_as_resolved": "22%"}, "refractive index": {"bar": "missed, with an error in a change of 11%, against a bar of 3.5% and 22% for predicting no change", "least_change_taken_as_resolved": "13%"}, "mean bond length": {"bar": "missed, with an error in a change of 2.7% among films, against a bar of 2% and 22% for predicting no change", "least_change_taken_as_resolved": "4%"}, "mean coordination number": {"bar": "missed, with an error in a change of 13% (15% among films), against a bar of 10% and 69% for predicting no change", "least_change_taken_as_resolved": "17%"}}, "failed": {"Tauc gap, between like materials": "an error in a change of 29%, against a bar of 9% and 24% for predicting no change"}}, "density_g_per_cm3": {"mean": 4.382, "standard_error": 0.022, "cells": 6}, "youngs_modulus_gpa": null, "refractive_index": {"mean": 3.613, "standard_error": 0.043, "cells": 6}, "static_dielectric_constant": {"mean": 16.09, "standard_error": 0.759, "cells": 3}, "tauc_gap_ev": {"mean": 0.786, "standard_error": 0.06, "cells": 6}, "mean_coordination": {"mean": 3.13, "standard_error": 0.009, "cells": 6}, "mean_bond_length_angstrom": {"mean": 2.506, "standard_error": 0.003, "cells": 6}, "formation_energy_ev_per_atom": {"mean": 0.08, "standard_error": 0.005, "cells": 6}, "reuss_lower_bound_on_youngs_modulus_gpa": null, "neighbours": {"Ge": {"Ge": {"number": 0.688, "median_distance_angstrom": 2.509}, "Si": {"number": 1.375, "median_distance_angstrom": 2.419}, "Te": {"number": 1.677, "median_distance_angstrom": 2.69}}, "Si": {"Ge": {"number": 0.55, "median_distance_angstrom": 2.419}, "Si": {"number": 1.842, "median_distance_angstrom": 2.359}, "Te": {"number": 1.608, "median_distance_angstrom": 2.539}}, "Te": {"Ge": {"number": 0.61, "median_distance_angstrom": 2.69}, "Si": {"number": 1.462, "median_distance_angstrom": 2.539}, "Te": {"number": 0.045, "median_distance_angstrom": 2.8}}}, "spectrum": {"note": "Near and below the gap it includes the defect states that so fast a quench leaves. There one cell's transition can dominate, and so coarse a mesh can exaggerate it.", "photon_energy_ev": [0.3, 0.8, 1.3, 1.8, 2.3, 2.8, 3.3, 3.8], "epsilon_2": [0.0, 1.083, 3.884, 6.123, 8.326, 10.172, 11.831, 13.178]}, "each_cells_hse06_gap_between_levels_at_gamma_ev": [0.874, 0.434, 0.918, 0.953, 0.908, 0.894], "hse06_shift_of_the_spectrum_ev": 0.324, "each_cells_refractive_index": [3.603, 3.641, 3.756, 3.64, 3.604, 3.424], "notes_on_the_results": {"why_null": "Values of youngs_modulus_gpa and reuss_lower_bound_on_youngs_modulus_gpa that aren't known to be sound are left out.", "remarks": ["Cell 2 gave no response to a field. As VASP had left it, its gap in r²SCAN is under 0.25 eV, which is too narrow for a finite field.", "HSE06's highest filled and lowest empty levels at Γ may be a defect's.", "HSE06's shift is how much further apart it puts the six levels on each side of the gap, on average, than r²SCAN does.", "Tauc's line is fitted to the cells' mean r²SCAN spectrum of independent electrons, raised by HSE06's shift, where α is 100,000 to 400,000 cm⁻¹.", "The cells that have a spectrum have a mean density of 4.382 g/cm³.", "These cells' mean spectrum absorbs at the index's wavelength (α is about 10,000 cm⁻¹, before any cap), so that figure is the real part.", "The index depends on the place and the shape of its cut. With a linear ramp from 0.2 eV below the cut to 0.2 eV above it, in place of the cap, it would be 3.704."]}, "run_times": ["melt and quench on a learned NEP in LAMMPS, and an anneal on PET-MAD-S 1.6, 6 runs (100 atoms): 1,042 to 1,364 s each on 4 vCPUs (AMD EPYC).", "r²SCAN+rVV10 relaxation in our DFT code, 6 runs (100 atoms): 40 to 88 s each on 8 vCPUs (AMD EPYC).", "r²SCAN optical spectrum and HSE06 levels in our DFT code, 6 runs (100 atoms): 86 to 266 s each on 16 vCPUs (AMD EPYC, Intel Xeon)."]}